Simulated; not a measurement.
{"formula": "AgCuAl2Te4", "space_group": "I-42m", "property": "point defect", "of": {"defect": "F on Te's site"}, "method": {"name": "r²SCAN+rVV10 supercell at one k-point, searched from several starting structures in PBEsol, corrected for its size, and set against HSE06's band edges", "program": "VASP 6.6.1, with our DFT code for the band edges and the permittivity, and pydefect 0.10.1 for the correction"}, "notes": ["Charges from +1 to −1 were calculated, in a supercell of 48 atoms whose images lie 11.4 Å apart. There, at one mean-value k-point, away from Γ, VASP relaxed twelve defect structures with PBEsol, and then, with r²SCAN+rVV10, the best at each charge that the defect held. A relaxation stops, often at its first step in the second functional, once it is predicted to gain under 4 meV more in the first or 8 meV in the second, and that gain is counted. One that runs out of steps may have up to 50 meV left. The size correction (after Kumagai and Oba) uses a static permittivity of 9.5 to 10.0 by axis.", "F₂ is taken as no richer than at 1000 K and 1 bar, and all else is at 0 K.", "Only the nearest neighbours are listed, so longer bonds may be left out.", "The remaining notes are on the crystal's structure and ground state.", "r²SCAN+rVV10 puts Cu's and Ag's filled d levels too high, so such a compound's gap is typically 0.6 to 1.1 eV too narrow, and can close.", "With spin–orbit coupling a gap in r²SCAN+rVV10 is usually too narrow, so it needn't be nearer the real one than the gap without."], "values": {"host_band_gap_eV": 1.49, "stable_charges": [1, -1], "transition_levels": [{"charges": "+1/-1", "above_valence_band_eV": 0.67, "below_conduction_band_eV": 0.82}], "formation_energy_with_fermi_level_at_valence_band_top_eV": {"+1": 2.03, "0": 3.05, "-1": 3.37}, "formation_energy_with_fermi_level_in_mid_gap_eV": 2.62, "growth_for_these_energies": {"favours_the_defect": "most", "chemical_potentials_from_elements_at_0_K_eV": {"F": -4.99, "Te": -0.45}, "in_equilibrium_with": ["the phases into which the crystal would decompose, in its place", "solid CuAlTe₂ from the Materials Project", "solid Cu₃Al from the Materials Project", "solid AlF₃ from the Materials Project"]}, "capture_of_a_carrier": {"charge_before": 0, "captures": "hole", "zero_phonon_line_eV": 1.03, "relaxation_energy_eV": 0.29, "mean_phonon_energy_meV": 17, "huang_rhys_factor": 17.0, "classical_barrier_to_nonradiative_capture_eV": 0.46, "emission_peak_if_radiative_eV": 0.73, "emission_width_at_300_K_eV": 0.3}}, "structure": {"cell": {"a": 6.072, "c": 12.382}, "sites": [["Ag", "2a", 0, 0, 0], ["Cu", "2b", 0, 0, 0.5], ["Al", "4d", 0, 0.5, 0.25], ["Te", "8i", 0.2368, 0.2368, 0.3747]], "relaxed_in": "r²SCAN+rVV10", "starting_structure": "a calculated one from the Alexandria database"}, "ground_state": {"method": "r²SCAN+rVV10", "program": "our DFT code", "energy_above_hull_meV_per_atom": 22, "magnetic_order": "none"}, "notes_on_the_results": {"notes": ["Aligned by the mean electrostatic potential, HSE06's valence-band top lies 0.41 eV below r²SCAN+rVV10's, and its conduction-band bottom 0.06 eV above r²SCAN+rVV10's, whose gap is 1.02 eV with the supercell's settings. These values leave out spin–orbit coupling, which narrows the ground state's gap by 0.17 eV. Unless it is said below, a deep level stays put while those edges move, so its depth changes by that edge's shift.", "The level (+1/−1) takes more than one electron at once (negative U), and there the charge 0 lies 0.36 eV higher.", "At a charge of +1, it has 1 Al at 1.68 Å, where Te had 1 Cu at 2.56 Å, 2 Al at 2.65 Å and 1 Ag at 2.74 Å (of which 1 Ag is now 3.38 Å away, 1 Cu is now 3.67 Å away and 1 Al is now 4.14 Å away), and lies 1.0 Å off the site, and one Al atom has moved 1.1 Å away from the defect's site. At a charge of −1, it has 1 Al at 1.68 Å and 1 Ag at 2.69 Å, where Te had 1 Cu at 2.56 Å, 2 Al at 2.65 Å and 1 Ag at 2.74 Å (of which 1 Cu is now 3.27 Å away and 1 Al is now 3.29 Å away), and lies 1.3 Å off the site, and one Ag atom has moved 1.3 Å towards the defect's site.", "These energies put the crystal 22 meV per atom above its competing phases of other formulas, which is within the functional's error, so it is taken as level with them, which narrows the chemical potentials' range or fixes them.", "At a charge of 0 the defect can capture a hole from the valence-band top, which frees 1.03 eV. The atoms then move, by 5.9 amu^½ Å in mass-weighted distance, and give 0.29 eV to phonons, so the emission peaks at 0.73 eV. By the forces that set off that motion, the phonons' mean energy is 17 meV, and so the Huang–Rhys factor is 17. That makes the band 0.17 eV wide at half its height in the cold, and 0.30 eV at 300 K. The two states' parabolas cross 0.46 eV up, which is the classical barrier to capture without light. Any error in HSE06's gap passes into these energies. This capture is at the level (+1/0), 1.03 eV above the valence-band top and 0.47 eV below the conduction-band bottom. That isn't among the levels above, since the state at a charge of 0 misses being stable by 0.36 eV where it comes nearest. In that state, with one unpaired electron, it has 1 Al at 1.68 Å, where Te had 1 Cu at 2.56 Å, 2 Al at 2.65 Å and 1 Ag at 2.74 Å (of which 1 Ag is now 3.35 Å away, 1 Cu is now 3.69 Å away and 1 Al is now 4.95 Å away), and lies 1.0 Å off the site, and one Al atom has moved 1.8 Å away from the defect's site. Stiff modes rule the phonons' mean energy, so the Huang–Rhys factor is a lower bound. In our tests in GaN, this method's emission peaks were 0.15 to 0.9 eV too low."], "on_the_method": {"known_error": "Twenty donors' levels were 0.15 eV from measured ones on average, but the seven deeper than 0.1 eV were 0.4 off and the worst 1.4; formation energies were 0.5 eV off for Schottky and Frenkel pairs, nearly all in halides, and a like calculation of neutral oxygen vacancies was 0.8 eV off."}}, "run_times": {"this_property": ["Our DFT code, r²SCAN single point, 2 runs (8 atoms): 7 s (36 k-points) and 14 s (200 k-points) on 4 vCPUs (AMD EPYC).", "Our DFT code, r²SCAN single point with band energies, 2 runs (8 atoms, 36 k-points): 10 s (bands at 14 k-points) and 15 s (bands at 49 k-points) on 4 vCPUs (AMD EPYC).", "Our DFT code, HSE06 single point with band energies (8 atoms, 75 k-points, bands at 3 k-points): 83 s on 16 vCPUs (AMD EPYC).", "Our DFT code, r²SCAN single point with band energies (8 atoms, 75 k-points, bands at 4 k-points): 8 s on 4 vCPUs (AMD EPYC).", "Our DFT code, r²SCAN DFPT Γ-point phonons, permittivity and Born charges with their ground state (8 atoms, 5×5×5 k-mesh, 9×9×9 k-mesh for the density and further k-points of its own for the field's response): 2.0 min on 16 vCPUs (AMD EPYC).", "pydefect, finite-size charge corrections, 12 runs: 2 to 3 s each on 4 vCPUs (AMD EPYC), summing to 25 s.", "Its runs, timed or not, include those on the perfect crystal, and any on an element, but not those behind its hull of competing phases."]}}